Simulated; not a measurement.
{"property": "adsorption energy", "adsorbate": "GeH4", "adsorbate_name": "germane", "adsorbate_formula": "H4Ge", "surface": "TiN(111), with a full layer of O in the places of the next N", "series": ["Adsorption of the hydrides of Ge, As, Se and Br on TiN(111), with a full layer of O in the places of the next N, changing the element", "Adsorption of GeH4 on TiN(111), changing how the surface is ended"], "definition": "The energy of the slab with one adsorbate, less those of the relaxed clean slab and the free adsorbate, so that a negative one means binding. It has no zero-point, thermal or spin–orbit term.", "method": "Plane-wave PAW DFT, with a dipole correction and Gaussian smearing of 0.2 eV, extrapolated to none. r²SCAN+rVV10 relaxed the slabs at a cutoff of 570 eV with a shifted 2×2 mesh, and their energies are single points with a shifted 3×3 mesh. rev-vdW-DF2 and vdW-DF2 each relaxed the lowest structure and its references again, with no search of its own (so a looser form may be lower in it) and with the slab scaled to its own lattice, at 510 eV (570 for vdW-DF2). The free adsorbate is in a box, at Γ with 0.01 eV of smearing. The DFT code's cutoffs are the middle of a smooth edge, and its single points have its search for lower electronic states. The slab's runs have no spin.", "slab": "The slab was cut from the bulk crystal, with 7 atomic layers, of which 4 are Ti. The lowest 3 are held at the bulk's places. A held layer of O covers its back. Its cell has 48 Ti, 36 N and 24 O, and one adsorbate on one side, which is 1.08 per nm².", "search": "The learned potential PET-MAD with D3 and another learned potential proposed poses from 208 starts and 48 further moves. DFT took a few steps in 10 trials, and went on to relax 4. The search was for the whole molecule, and didn't look for its reactions, whose products may lie much lower. Starts were put in contact, so a barrier may lie between the gas and a structure here.", "known_errors": "This sort of face wasn't checked against measurements. On others r²SCAN+rVV10 mostly bound small adsorbates too strongly, with mean errors of 23% for atoms, radicals and CO on bare metals, 31% for other molecules there and 41% on bare conducting compounds. Against the RPA on its own structures, on Cu, Ru, Mo and TiN, r²SCAN+rVV10 bound molecules more strongly by 0.42 eV on average (44%, in 38 cases), and atoms and radicals by 0.45 eV (12%, in 17). rev-vdW-DF2 did so by 21% and 13%. In 70 random cases, two searches that were at least as thorough as this one differed by over 0.05 eV in five (by up to 1.2 eV, or about 50%), and in a sixth only one of them found a minimum with the molecule whole. So a lower structure is missed in a few per cent or more. In 25 cases, 1.3 to 2 times the area moved the energy by 0.02 eV on average (1%), and 0.19 at most. On ten metallic faces two more held layers moved CO's and O's energies by 0.06 eV on average (2%), and by 0.13 at most.", "notes": ["The full, ordered layer is an idealised ending."], "adsorption_energy_eV": {"r²SCAN+rVV10": -0.22, "rev-vdW-DF2": -0.19, "vdW-DF2": -0.21}, "agreement": "The 3 functionals agree on the sign. They span 0.03 eV, or 14% of r²SCAN+rVV10's value.", "in_r²SCAN+rVV10": {"geometry": {"about": "A bond here is a distance within 0.4 Å of the sum of two covalent radii, or 0.3 Å with H.", "binding": "No atom of it is within bonding distance of the surface, and it has no ordinary hydrogen bond.", "pair_that_comes_nearest_to_a_bond_ang": {"adsorbate Ge to surface O": 3.14}, "height_of_its_lowest_Ge_over_the_outermost_O_ang": 3.13, "its_most_changed_bonds_free_and_adsorbed_ang": {"Ge–H": [[1.519, 1.522], [1.519, 1.522], [1.519, 1.522], [1.52, 1.522]]}, "largest_move_in_the_slab_but_for_H_ang": {"O": 0.01}, "shortest_distance_to_its_periodic_images_ang": 7.87}, "parts_of_the_energy_eV": {"straining_the_slab": 0.0, "straining_the_adsorbate": 0.0, "joining_the_two_in_those_shapes": -0.22}, "rVV10's_term_within_the_whole_eV": -0.16, "bader_charges_e": {"net_on_the_adsorbate's_atoms": 0.02}, "dipole_of_the_free_adsorbate_debye": 0.0, "work_function_clean_and_covered_eV": [5.64, 5.65], "vibrations": {"about": "Harmonic and unscaled. The slab is fixed. Modes against the surface are rough, and those under 100 cm⁻¹ aren't listed.", "free_per_cm": [2177, 2176, 2176, 2163, 942, 941, 822, 820, 820], "adsorbed_per_cm": [2166, 2163, 2163, 2151, 939, 939, 826, 817, 817, 184, 182], "change_of_zero_point_energy_on_adsorption_eV": 0.02}, "structure": {"about": "In Å, from the slab's nearest atom, with z along the outward normal.", "cell_ang": [[10.347, 0.0, 0.0], [-5.174, 8.961, 0.0], [0.0, 0.0, 26.0]], "adsorbate": ["Ge -0.01 0.00 3.14", "H 1.17 -0.81 2.63", "H -1.31 -0.61 2.63", "H 0.10 1.44 2.63", "H -0.01 0.01 4.66"], "nearest_atoms_of_the_slab": ["O 0.00 0.00 0.00", "O -2.59 -1.50 0.01", "O 0.00 2.99 0.01", "O 2.59 -1.49 0.01", "O -2.59 1.49 0.01", "O 0.00 -2.99 0.01", "O 2.59 1.49 0.01", "Ti -1.72 0.01 -0.92", "Ti 0.87 -1.49 -0.92", "Ti 0.87 1.50 -0.92"]}}, "as_the_other_functionals_relaxed_it": {"rev-vdW-DF2": {"lattice_longer_by_percent": 0.1, "distance_from_its_Ge_to_O_ang": 3.22}, "vdW-DF2": {"lattice_longer_by_percent": 2.5, "distance_from_its_Ge_to_O_ang": 3.27}}, "orbital_levels_from_the_vacuum_eV": {"about": "An empty level within 1.2 eV of the vacuum is left out.", "r²SCAN+rVV10": {"free_adsorbate": {"highest_filled": -8.66}}}, "runs_below": "They are those on the slab with its adsorbate, and any that ran out of memory. The references' had like inputs, and are left out with their warnings. The first steps were stopped after six on purpose, which the DFT code can call a failure.", "run_times": ["relaxations with a learned potential, and not DFT (113 atoms): 17 s on one shared H100.", "search for poses with the learned potential PET-MAD-S 1.6.0 and D3 (113 atoms): 604 s on 16 vCPUs (Intel Xeon).", "r²SCAN+rVV10 first steps from several poses in the DFT code, 3 runs (113 atoms): 341 to 1,323 s each on 8 vCPUs (AMD EPYC, Intel Xeon).", "r²SCAN+rVV10 relaxation (113 atoms): 123 s on 8 vCPUs (Intel Xeon).", "r²SCAN+rVV10 forces at displaced structures, for vibrations, in the DFT code (113 atoms): 1,921 s on 8 vCPUs (AMD EPYC).", "r²SCAN+rVV10 single point, 4 runs (113 atoms): 330 to 488 s each on 8 vCPUs (AMD EPYC).", "rev-vdW-DF2 relaxation (113 atoms): 175 s on 8 vCPUs (Intel Xeon).", "rev-vdW-DF2 single point (113 atoms): 168 s on 8 vCPUs (Intel Xeon).", "vdW-DF2 relaxation (113 atoms): 187 s on 8 vCPUs (AMD EPYC).", "vdW-DF2 single point (113 atoms): 209 s on 8 vCPUs (Intel Xeon)."]}